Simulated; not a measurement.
{"formula": "Au2InSn", "space_group": "Pmmn", "property": "orbital make-up of the electronic states", "method": {"name": "r²SCAN, with Löwdin's projections of the states", "program": "our DFT code", "known_error": "In our tests on 61 crystals, our DFT code and VASP agreed within 0.05 eV on a centre and 1 point on a share nine times in ten, but another choice of orbitals often changes a share by 10 to 60% of itself, and typically moves a centre by 0.1 eV, or by 0.3 for an early metal's d and 0.7 for a metal's p."}, "notes": ["Our DFT code projects the states on free atoms' orbitals, made orthogonal by Löwdin's method, and our own script averages over energy, so counts and shares are approximate.", "A shell's centre is the mean energy of the middle 80% of its filled states, over all its element's atoms, and its marks are the means around their 10% and 90% points. Its count includes its share of the bonds, so a formally empty shell has one too.", "Energies are from the Fermi level, and states are counted down to −12 eV, or −17 for In 5s, In 5p, Sn 5s and Sn 5p. A shell may have gaps between its marks, so its centre is a mean and needn't be a level. Weight in a distant band can pull a mark far out, and the centre too.", "Densities of states are of both spins, and are converged to about 5%, except beside narrow peaks and in dips. Those at the Fermi level are averaged over about 0.1 eV, so beside a steep edge they take in its tail.", "The rest of the states lies in shells that aren't named, such as most elements' outer s, or in no orbital, as between the atoms. Most metals' empty p shells aren't projected on, so their neighbours' counts and shares take in part of that weight.", "These states are calculated without spin–orbit coupling, which would split Au 5d, In 5p and Sn 5p."], "values": {"filled_shells": {"Au 5d": {"electrons_per_atom": 9.6, "centre_eV": -5.11, "lower_mark_eV": -6.5, "upper_mark_eV": -3.7}, "In 5s": {"electrons_per_atom": 1.4, "centre_eV": -5.46, "lower_mark_eV": -8.2, "upper_mark_eV": -1.3}, "In 5p": {"electrons_per_atom": 2.0, "centre_eV": -3.5, "lower_mark_eV": -7.6, "upper_mark_eV": -0.5}, "Sn 5s": {"electrons_per_atom": 1.7, "centre_eV": -7.11, "lower_mark_eV": -9.8, "upper_mark_eV": -1.8}, "Sn 5p": {"electrons_per_atom": 2.6, "centre_eV": -3.36, "lower_mark_eV": -7.0, "upper_mark_eV": -0.5}}, "states_at_the_fermi_level_per_eV_per_atom": 0.29, "mean_states_per_eV_per_atom_in_ranges_from_the_fermi_level": {"−1.5 to 0 eV": 0.41, "−0.3 to 0 eV": 0.33, "0 to 0.3 eV": 0.31, "0 to 1.5 eV": 0.34}, "shares_at_the_fermi_level_percent": {"Sn 5p": 35, "In 5p": 27, "Au 5d": 12, "In 5s": 8, "Sn 5s": 6, "the rest": 12}, "states_at_the_fermi_level_per_eV_per_atom_of_its_element": {"Au 5d": 0.072, "In 5s": 0.094, "In 5p": 0.31, "Sn 5s": 0.075, "Sn 5p": 0.41}}, "structure": {"origin_choice": 2, "cell": {"a": 4.337, "b": 5.628, "c": 7.375}, "sites": [["Au", "4e", 0.25, 0.5017, 0.2493], ["In", "2a", 0.25, 0.25, 0.584], ["Sn", "2b", 0.25, 0.75, 0.9104]], "relaxed_in": "r²SCAN", "starting_structure": "a calculated one from the Alexandria database"}, "ground_state": {"method": "r²SCAN", "program": "our DFT code", "energy_above_hull_meV_per_atom": 0, "magnetic_order": "none"}, "notes_on_the_results": {"notes": ["Within 1.5 eV of the Fermi level the density of states, per eV and atom and averaged over about 0.1 eV, is highest (0.48) at −0.65 eV. Within 1.5 eV of the Fermi level it is lowest (0.29) at +0.45 eV.", "The remaining notes are on the crystal's structure and ground state.", "The crystal's relaxation began in space group P2_1/m with 8 atoms in the primitive cell, and ended within 0.03 Å of the higher symmetry of space group Pmmn."]}, "run_times": {"this_property": ["Our DFT code, r²SCAN single point with density of states (8 atoms, 280 k-points, 1,620-point k-mesh for the density of states): 32 s on 16 vCPUs (AMD EPYC)."]}}